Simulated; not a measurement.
{"formula": "Ca(VO)2(PO4)2", "space_group": "Fdd2", "property": "effective masses", "method": {"name": "r²SCAN+U without spin–orbit coupling or phonons, as the bare bands' conductivity masses, averaged over each edge's carriers at 300 K", "program": "The DFT code and BoltzTraP2 26.3.1"}, "notes": ["A carrier's mass is the harmonic mean over directions.", "The distance to the next band is the least at one k-point, among the states within 0.1 eV of the edge.", "A density-of-states mass is that of one band with both spins which would hold as many carriers.", "The moments are held in their order, which a real crystal may have lost at 300 K. Another order, even of nearly the same energy, can halve or double a heavy mass.", "Values are capped at 50 mₑ. A heavier mass is only rough, and the interpolation's noise can make it far too light.", "These masses can depend strongly on the U, and with the same U two codes differed by a quarter in one of our tests. Real carriers in such a crystal may hop as small polarons, which are left out.", "Coordinates of k are in the reciprocal axes of the conventional cell.", "The remaining notes are on the crystal's structure and ground state.", "r²SCAN+U can choose the wrong magnetic order, or give one to a crystal that really has none.", "A U can give moments to a compound with one d electron that really has none, as it does the metal SrVO₃, and VO₂, whose ions really pair."], "caution": "Some of these results are doubtful; see the notes after them.", "values": {"electron_mass_mₑ": 2.8, "electron_masses_by_direction_mₑ": {"along a": 1.3, "along c": 3.4, "along b": "over 50"}, "electron_density_of_states_mass_mₑ": 8.8, "effective_density_of_conduction_states_at_300_K_per_cm3": 6.6e+20, "conduction_bottom_at": "zone-boundary point k = (0.5, 0.5, 0.5)", "distance_to_the_next_conduction_band_of_its_spin_eV": 0.0, "distance_to_the_conduction_bottom_of_the_other_spin_eV": 0.84, "hole_mass_mₑ": 7.0, "hole_masses_by_direction_mₑ": {"along c": 4.0, "along b": 9.1, "along a": 14}, "hole_density_of_states_mass_mₑ": 4.5, "effective_density_of_valence_states_at_300_K_per_cm3": 2.4e+20, "valence_top_at": "Γ", "distance_to_the_next_valence_band_of_its_spin_eV": 0.0, "distance_to_the_valence_top_of_the_other_spin_eV": 1.39}, "structure": {"cell": {"a": 11.671, "b": 15.824, "c": 7.207}, "sites": [["Ca", "8a", 0, 0, 0], ["V", "16b", 0.1112, 0.1186, 0.6063], ["P", "16b", 0.0004, 0.2077, 0.9951], ["O", "16b", 0.0006, 0.0831, 0.493], ["O", "16b", 0.0116, 0.1481, 0.8286], ["O", "16b", 0.0137, 0.3493, 0.6661], ["O", "16b", 0.1049, 0.2338, 0.4774], ["O", "16b", 0.108, 0.264, 0.012]], "relaxed_in": "r²SCAN+U (U = 1 eV on V)", "starting_structure": "a measured one from the Crystallography Open Database"}, "ground_state": {"method": "r²SCAN+U", "program": "dft", "energy_above_hull_meV_per_atom": 0, "magnetic_order": "ferromagnetic", "kind_of_order_is_decided_in_this_method": false}, "notes_on_the_results": {"notes": ["The conduction band comes within 0.02 eV of its bottom at Γ too.", "Electrons, whose edge lies at the zone-boundary point k = (0.5, 0.5, 0.5): 1.33 mₑ along a, 3.36 along c and over 270 along b, with a harmonic mean of 2.84. Their band comes within 0.02 eV of that edge at Γ, where the gap counts as direct. Their density-of-states mass, that of one band with both spins which would hold as many carriers as all their valleys do, is 8.81 mₑ. At the edge's own wavevector, the next band of its spin lies 0.09 eV higher. Among the states within 0.1 eV of the edge, that vertical distance falls to zero. The other spin's edge lies about 0.84 eV higher.", "The gap of these bands, 1.69 eV, is well under HSE06's, 3.28, but HSE06 can overstate the gaps of such compounds, so either may be the nearer.", "The remaining notes are on the crystal's structure and ground state.", "The magnetic order is undecided, since the lowest states are too close to rank with confidence.", "The gap depends on the order: in r²SCAN+U and on the same k-points, another state, with opposed spins and no net moment, has a gap that is 0.09 eV wider."], "on_the_method": {"known_error": "We have no test on magnets or on bands as narrow as its holes', whose masses depend strongly on the functional and the U, and whose real carriers often hop as small polarons."}}, "run_times": {"this_property": ["r²SCAN+U single point with band energies, 7 runs (30 atoms, 135 k-points, spin-polarised): from 37 s (bands at 1 k-point) to 3.5 min (bands at 320 k-points) on 16 vCPUs (AMD EPYC), summing to 16 min.", "BoltzTraP2, band interpolation and Boltzmann transport (30 atoms, 8 bands, 757 irreducible k-points): 26 s on 4 vCPUs (AMD EPYC).", "Together these used 4.3 vCPU-hours."]}}